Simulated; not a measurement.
{"formula": "GdYI6", "space_group": "C2", "property": "electric field gradients and quadrupole couplings", "method": {"name": "r²SCAN+rVV10", "program": "dft", "known_error": "In our tests on 74 crystals, none a known magnet or with a U, 83 quadrupole couplings lay typically 10% from the measured ones, but small ones can be far off, and in four salts with nearly degenerate d orbitals Fe's Mössbauer splittings were mostly 1.6 to 3 times too large."}, "notes": ["The gradients are for atoms at rest. Vzz is the tensor's principal value of largest size. A coupling is the size of eQVzz/h, for the isotope's tabulated quadrupole moment Q (Stone, IAEA, INDC(NDS)-0833, 2021). A site's number counts its element's sites in the structure's order.", "Spin–orbit coupling is left out, which can move the gradients at and beside Gd and I. In our tests it moved some heavy elements' by next to nothing, and Bi's in Bi₂Se₃ by over half.", "The gradient at Gd is less sure than the known error says: in our tests on three metals, Gd's was 0.4 to 1.6 times the measured one.", "The gradients are those of the magnetic state, whose order, uneven filling of the orbitals or slight distortion can give a site a gradient or an asymmetry that the structure's symmetry forbids. Where it makes a site's atoms differ, the largest is given. An NQR line leaves out the hyperfine field of that order, which would split it.", "The remaining notes are on the crystal's structure and ground state.", "The gap of a halide in r²SCAN+rVV10 is typically 25 to 35% too narrow, by our tests.", "With spin–orbit coupling a gap in r²SCAN+rVV10 is usually too narrow, so it needn't be nearer the real one than the gap without.", "r²SCAN+rVV10 can choose the wrong magnetic order, or give one to a crystal that really has none."], "caution": "The crystal's structure or ground state is in some doubt; see the notes after the results.", "values": {"sites": {"Gd": {"Vzz_1e21_V_per_m2": 0.125, "asymmetry": 0.61, "isotope": "155Gd", "quadrupole_coupling_size_MHz": 3.83, "highest_NQR_line_MHz": 2.03}, "Y": {"Vzz_1e21_V_per_m2": -0.3, "asymmetry": 0.13}, "I1": {"Vzz_1e21_V_per_m2": -15.9, "asymmetry": 0.15, "Vzz_axis": "at 89° to its shortest bond (to Y)", "isotope": "127I", "quadrupole_coupling_size_MHz": 264, "highest_NQR_line_MHz": 78.8}, "I2": {"Vzz_1e21_V_per_m2": -15.6, "asymmetry": 0.17, "Vzz_axis": "at 89° to its shortest bond (to Y)", "isotope": "127I", "quadrupole_coupling_size_MHz": 259, "highest_NQR_line_MHz": 77.2}, "I3": {"Vzz_1e21_V_per_m2": -15.6, "asymmetry": 0.15, "Vzz_axis": "at 89° to its shortest bond (to Y)", "isotope": "127I", "quadrupole_coupling_size_MHz": 259, "highest_NQR_line_MHz": 77.5}}}, "structure": {"cell": {"a": 7.535, "b": 13.038, "c": 7.435, "beta": 109.68}, "sites": [["Gd", "2a", 0, 0, 0], ["Y", "2a", 0, 0.6669, 0], ["I", "4c", 0.2401, 0.8322, 0.254], ["I", "4c", 0.2447, 0.6636, 0.7504], ["I", "4c", 0.2483, 0.0048, 0.7499]], "relaxed_in": "r²SCAN+rVV10", "starting_structure": "a calculated one from the Open Quantum Materials Database"}, "ground_state": {"method": "r²SCAN+rVV10", "program": "dft", "energy_above_hull_meV_per_atom": 3, "magnetic_order": "ferromagnetic", "kind_of_order_is_decided_in_this_method": false}, "notes_on_the_results": {"notes": ["By Löwdin's projections, I1's p orbital along the axis of Vzz holds 1.85 electrons, and the two across it 1.73 each on average; I2's p orbital along the axis of Vzz holds 1.85 electrons, and the two across it 1.73 each on average; I3's p orbital along the axis of Vzz holds 1.85 electrons, and the two across it 1.73 each on average. These counts move charge from anions to cations, so they compare only between sites with like neighbours, and to about 0.03 electron. In our tests an imbalance of under 0.2 electron followed the gradient poorly.", "The remaining notes are on the crystal's structure and ground state.", "The magnetic order is undecided, since the lowest states are too close to rank with confidence. The spins lie 7.4 Å or more apart and hardly couple, so they would be paramagnetic at all but the lowest temperatures."]}, "run_times": {"this_property": ["r²SCAN+rVV10 single point with electric field gradients (8 atoms, 150 k-points, spin-polarised): 2.4 min on 16 vCPUs (Intel Xeon).", "r²SCAN+rVV10 single point (8 atoms, 150 k-points, spin-polarised): 1.9 min on 16 vCPUs (Intel Xeon).", "Together these used 70 vCPU-minutes."]}}